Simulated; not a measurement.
{"formula": "Tl3PS4", "space_group": "Pnma", "property": "relaxed structure and ground state", "method": {"name": "r²SCAN", "program": "dft", "spin_orbit_shift_from": {"band gap": "r²SCAN+SOC", "formation energy": "r²SCAN+SOC"}, "in_general": "The crystal is relaxed with density functional theory in a plane-wave PAW code, using r²SCAN, a meta-GGA functional, with spin. DFT starts from a learned potential's guess (PET-MAD or PET-OMat) where that lies near the starting structure, and from the starting structure too where the guess goes far. A few collinear magnetic orders are tried wherever a moment survives, and the relaxation keeps the starting symmetry unless such an order lowers it. All this is at 0 K, for perfectly ordered crystals, without zero-point energy, spin–orbit coupling, a Hubbard U or long-range dispersion forces."}, "caution": "Some of these results are doubtful; see the notes after them.", "structure": {"cell": {"a": 8.907, "b": 10.946, "c": 9.104}, "sites": [["Tl", "4c", 0.1099, 0.25, 0.1111], ["Tl", "8d", 0.0604, 0.5511, 0.3024], ["P", "4c", 0.2223, 0.25, 0.5278], ["S", "4c", 0.0109, 0.25, 0.4401], ["S", "4c", 0.1998, 0.25, 0.7543], ["S", "8d", 0.1623, 0.5966, 0.9664]], "relaxed_in": "r²SCAN", "starting_structure": "a measured one from the Crystallography Open Database", "before_relaxation": {"space_group": "Pnma", "cell": {"a": 8.733, "b": 10.849, "c": 8.959}, "sites": [["Tl", "4c", 0.1219, 0.25, 0.1115], ["Tl", "8d", 0.0551, 0.5488, 0.3029], ["P", "4c", 0.224, 0.25, 0.527], ["S", "4c", 0.011, 0.25, 0.438], ["S", "4c", 0.202, 0.25, 0.755], ["S", "8d", 0.16, 0.5964, 0.965]]}}, "values": {"volume_Å3_per_atom": 27.74, "density_g_per_cm3": 5.78, "formation_energy_eV_per_atom": -0.524, "cohesive_energy_eV_per_atom": 3.21, "band_gap_eV": 2.43, "least_direct_gap_eV": 2.44, "formation_energy_with_spin_orbit_eV_per_atom": -0.468, "band_gap_with_spin_orbit_eV": 2.27, "magnetic_order": "none"}, "measured": ["Measured at an unlisted temperature: a = 8.733 Å, b = 10.849 Å and c = 8.959 Å (Bulletin de la Societe Chimique de France, page 429, 1981; COD 1530880). The relaxed volume is 4.6% larger. In the measured cell, the relaxed fractional coordinates put every atom within 0.11 Å of its measured place."], "notes_on_the_results": {"notes": ["Relaxed Tl₃PS₄: space group Pnma, 32 atoms in the primitive cell, 27.74 Å³ per atom, 5.78 g/cm³", "Neighbours: Tl1 has 5 S at 3.03 to 3.60 Å and 2 Tl at 3.75 Å [2 more S at 4.04 Å]. Tl2 has 7 S at 3.08 to 3.55 Å and 1 Tl at 3.75 Å [1 more S at 4.15 Å]. P has 4 S (3 at 2.05 and 1 at 2.07 Å). S1 has 1 P at 2.05 Å and 6 Tl at 3.12 to 3.60 Å. S2 has 1 P at 2.07 Å and 5 Tl (2 at 3.08, 2 at 3.22 and 1 at 3.35 Å). S3 has 1 P at 2.05 Å and 4 Tl at 3.03 to 3.54 Å. The shortest Tl–P distance is 3.67 Å.", "Formation energy: −0.524 eV per atom, from hcp Tl (space group P6_3/mmc), black P (space group Cmce; measured enthalpies usually start from red P or else from white P, which lies higher) and orthorhombic S₈ (space group Fddd).", "Magnetism: no moments survive from a start with parallel spins.", "Band gap (r²SCAN): 2.43 eV, indirect, from Γ to a point near k = (0, 0.22, 0). At their nearest, the two edges' k-points lie 0.13 Å⁻¹ apart. The least direct gap is 2.44 eV, at Γ. Here k is in the reciprocal axes of the conventional cell.", "Band gap in r²SCAN, with spin–orbit coupling: 2.27 eV, against 2.43 eV without it. The edges weren't searched for, so the gap with it may be narrower. With it the gap is direct, or nearly so.", "In r²SCAN the coupling raises the formation energy by 0.056 eV per atom, to −0.468."], "on_the_method": {"caveats": ["The edges weren't searched for, so the gap with spin–orbit coupling may be narrower. With it the gap is direct, or nearly so."]}}, "run_times": {"this_calculation": ["The learned potential PET-MAD, first guess at the structure, which DFT may not use (32 atoms): 10 s on 4 vCPUs (Intel Xeon).", "r²SCAN single point (32 atoms, 3×3×3 k-mesh, spin-polarised): 19 s on 16 vCPUs (AMD EPYC).", "r²SCAN single point (32 atoms, 8 k-points): 14 s on 4 vCPUs (AMD EPYC).", "r²SCAN relaxation, 2 runs (32 atoms): 25 s (54 k-points, 2 steps) and 26 s (3×3×3 k-mesh, 7 steps) on 16 vCPUs (AMD EPYC).", "r²SCAN single point with band energies, 2 runs (32 atoms, 3×3×3 k-mesh): 11 s (bands at 11 k-points) and 38 s (bands at 48 k-points) on 16 vCPUs.", "r²SCAN+SOC single point with band energies (32 atoms, 8 k-points, bands at 12 k-points): 28 s on 16 vCPUs (AMD EPYC).", "Together these used 41 vCPU-minutes."]}}